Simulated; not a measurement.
{"formula": "Sc2Pt9Zn", "space_group": "P4/mmm", "property": "plasma frequency and Fermi velocity", "method": {"name": "r²SCAN", "program": "The DFT code and BoltzTraP2 26.3.1", "known_error": "In our tests on 28 metals, its plasma frequencies missed the measured ones by 13% in the median and were mostly too high, most of all in the magnets Fe and FeSn, at 1.7 and 2.6 times the measured."}, "notes": ["BoltzTraP2 interpolated the bands from 702 irreducible k-points. The sums over the Fermi surface are at 300 K, without spin–orbit coupling. The plasma frequency is Drude's, unscreened. All electrons are taken to have one mean free path λ, which isn't calculated. Correlations that make electrons heavier are left out."], "structure": {"cell": {"a": 3.96, "c": 11.803}, "sites": [["Sc", "2g", 0, 0, 0.3293], ["Pt", "1c", 0.5, 0.5, 0], ["Pt", "2e", 0, 0.5, 0.5], ["Pt", "2h", 0.5, 0.5, 0.3311], ["Pt", "4i", 0, 0.5, 0.1619], ["Zn", "1a", 0, 0, 0]], "relaxed_in": "r²SCAN", "starting_structure": "a calculated one from the Alexandria database"}, "values": {"plasma_frequency_eV": 4.53, "rms_fermi_velocity_1e5_m_per_s": 3.99, "resistivity_times_mean_free_path_1e-16_ohm_m2": 10.5, "lowest_plasma_frequency_eV": 3.64, "highest_plasma_frequency_eV": 4.91, "resistivity_times_mean_free_path_along_best_axis_1e-16_ohm_m2": 8.96, "resistivity_times_mean_free_path_along_worst_axis_1e-16_ohm_m2": 15.8}, "ground_state": {"method": "r²SCAN", "program": "dft", "energy_above_hull_meV_per_atom": 4, "magnetic_order": "none"}, "notes_on_the_results": {"notes": ["The plasma frequency is 4.91 eV in the ab plane and 3.64 along c, with a root mean square of 4.53. On their own k-mesh, these sums have 0.76 states per eV and atom at the Fermi level.", "The resistivity times λ is 8.96 × 10⁻¹⁶ Ω m² in the ab plane and 15.8 along c, with a harmonic mean of 10.5."]}, "run_times": {"this_property": ["r²SCAN single point with band energies (12 atoms, 256 k-points, bands at 56 k-points): 26 s on 4 vCPUs (AMD EPYC).", "r²SCAN single point with band energies, 6 runs (12 atoms, 256 k-points): from 13 s (bands at 126 k-points) to 26 s (bands at 702 k-points) on 16 vCPUs (AMD EPYC), summing to 2.1 min.", "BoltzTraP2, band interpolation and Boltzmann transport, 4 runs (12 atoms, 11 bands): from 5 s (56 irreducible k-points) to 11 s (702 irreducible k-points) on 4 vCPUs (AMD EPYC), summing to 28 s.", "Together these used 37 vCPU-minutes."]}}